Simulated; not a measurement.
{"formula": "Tb2S3", "space_group": "Pnma", "property": "point defect", "of": {"defect": "interstitial S"}, "method": {"name": "r²SCAN supercell at one k-point, searched from several starting structures in PBEsol, corrected for its size, and set against HSE06's band edges", "program": "VASP 6.6.1, with our DFT code for the band edges and the permittivity, and pydefect 0.10.1 for the correction"}, "notes": ["Charges from +2 to −2 were calculated, in a supercell of 60 atoms whose images lie 10.5 Å apart. There, at one mean-value k-point, away from Γ, VASP relaxed 19 defect structures with PBEsol, and then, with r²SCAN, the best at each charge that the defect held. A relaxation stops, often at its first step in the second functional, once it is predicted to gain under 4 meV more in the first or 8 meV in the second, and that gain is counted. One that runs out of steps may have up to 50 meV left. The size correction (after Kumagai and Oba) uses a static permittivity of 16.9 to 18.4 by axis.", "Aligned by the mean electrostatic potential, HSE06's valence-band top lies 0.35 eV below r²SCAN's, and its conduction-band bottom 0.08 eV above r²SCAN's, whose gap is 0.90 eV with the supercell's settings. The 4f electrons of Tb are held in the core, so any band edge, level or trapping that they would bring is left out. Unless it is said below, a deep level stays put while those edges move, so its depth changes by that edge's shift.", "Each charge's spin was chosen at a k-point that splits degenerate levels, and in PBEsol unless another came close there, so a higher one may be the true one. Only its likeliest places were calculated, so a lower one may have been missed. Only the nearest neighbours are listed, so longer bonds may be left out.", "The remaining notes are on the crystal's structure and ground state.", "Tb is calculated as trivalent, with its 4f electrons held in the core, so their moment and levels are left out. Its PAW file is pslibrary's, regenerated with an added f projector that was set by agreement with VASP."], "caution": "Some of these results are doubtful; see the notes after them.", "values": {"host_band_gap_eV": 1.32, "stable_charges": [2, 0], "further_charges_may_be_stable": true, "transition_levels": [{"charges": "+2/0", "above_valence_band_eV": 0.69, "below_conduction_band_eV": 0.64}], "formation_energy_with_fermi_level_at_valence_band_top_eV": {"+2": 0.25, "+1": 1.01, "0": 1.62}, "formation_energy_with_fermi_level_in_mid_gap_eV": 1.57, "growth_for_these_energies": {"favours_the_defect": "most", "chemical_potentials_from_elements_at_0_K_eV": {"S": -0.04}, "in_equilibrium_with": ["solid TbS₂ from the Materials Project"]}, "opposite_growth": {"chemical_potentials_from_elements_at_0_K_eV": {"S": -2.54}, "in_equilibrium_with": ["solid Tb₅S₇ from the Materials Project"], "adds_to_formation_energy_eV": 2.5}, "capture_of_a_carrier": {"charge_before": 1, "captures": "electron", "zero_phonon_line_eV": 0.71, "relaxation_energy_eV": 0.68, "mean_phonon_energy_meV": 23, "huang_rhys_factor": 29.2, "classical_barrier_to_nonradiative_capture_eV": 0.0, "emission_peak_if_radiative_eV": null, "emission_width_at_300_K_eV": null}}, "structure": {"cell": {"a": 10.676, "b": 3.886, "c": 10.503}, "sites": [["Tb", "4c", 0.01, 0.25, 0.1866], ["Tb", "4c", 0.1919, 0.25, 0.504], ["S", "4c", 0.1193, 0.25, 0.9444], ["S", "4c", 0.2724, 0.25, 0.1961], ["S", "4c", 0.454, 0.25, 0.8731]], "relaxed_in": "r²SCAN", "starting_structure": "a calculated one from the Materials Project"}, "ground_state": {"method": "r²SCAN", "program": "our DFT code", "energy_above_hull_meV_per_atom": 0, "magnetic_order_without_4f_moments": "none"}, "notes_on_the_results": {"notes": ["The level (+2/0) takes more than one electron at once, but there the charge +1 lies 0.08 eV higher, so near that a negative U isn't shown.", "At a charge of 0, it has 2 S at 2.15 to 2.59 Å and 1 Tb at 2.56 Å. At a charge of +2, it has 2 S at 2.09 Å.", "From its element at 0 K, whatever else that would form, it costs 0.04 eV less.", "At a charge of +1 the defect can capture an electron from the conduction-band bottom, which frees 0.71 eV. The atoms then move, by 4.0 amu^½ Å in mass-weighted distance, and give 0.68 eV to phonons, so the emission peaks at 0.03 eV. Of that relaxation, 0.13 eV is the correction for the cell's size, mostly for the ions' polarisation beyond it. The motion and its forces are only those within the cell. By the forces that set off that motion, the phonons' mean energy is 23 meV, and so the Huang–Rhys factor is 29. That makes the band 0.30 eV wide at half its height in the cold, and 0.46 eV at 300 K. The two states' parabolas cross 0.00 eV up, which is the classical barrier to capture without light. Any error in HSE06's gap passes into these energies. This capture is at the level (+1/0), 0.61 eV above the valence-band top and 0.71 eV below the conduction-band bottom. That isn't among the levels above, since the state at a charge of +1 misses being stable by 0.08 eV where it comes nearest. In that state, with one unpaired electron and 65% of the atoms' spin on two S, it has 2 S at 2.13 to 2.46 Å and 1 Tb at 2.57 Å. Stiff modes rule the phonons' mean energy, so the Huang–Rhys factor is a lower bound. By these energies so much of what the capture frees goes to phonons that it would hardly give light, so its peak and width are only for information. In our tests in GaN, this method's emission peaks were 0.15 to 0.9 eV too low.", "With the Fermi level at the valence-band top, the formation energy is 4.41 eV at a charge of −1 and 5.84 eV at −2. By these runs those charges are never stable, and in a larger cell the defect may not keep them.", "The remaining notes are on the crystal's structure and ground state.", "At its size, the gap in r²SCAN is typically 20 to 40% too narrow, by our tests, and can be under half the real one."], "on_the_method": {"known_error": "This sort of defect wasn't checked systematically, but donors' levels deeper than 0.1 eV were 0.4 eV from measured ones on average, and anion vacancies' 0.6 eV; formation energies were 0.5 eV off for Schottky and Frenkel pairs, nearly all in halides, and a like calculation of neutral oxygen vacancies was 0.8 eV off."}}, "run_times": {"this_property": ["Our DFT code, r²SCAN single point (20 atoms, 24 k-points): 10 s on 4 vCPUs (AMD EPYC).", "Our DFT code, HSE06 single point (20 atoms, 32 k-points): 84 s on 32 vCPUs (AMD EPYC).", "Our DFT code, r²SCAN single point with band energies (20 atoms, 48 k-points, bands at 4 k-points): 20 s on 4 vCPUs (AMD EPYC).", "Our DFT code, r²SCAN DFPT Γ-point phonons, permittivity and Born charges with their ground state (20 atoms, 72 k-points, 432-point k-mesh for the field's response in a reduced basis): 13 min on 16 vCPUs (AMD EPYC).", "pydefect, finite-size charge corrections, 18 runs: 2 to 3 s each on 4 vCPUs (AMD EPYC), summing to 51 s.", "Its runs, timed or not, include those on the perfect crystal, and any on an element, but not those behind its hull of competing phases."]}}